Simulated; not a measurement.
{"formula": "Co3GeSe5", "space_group": "P2/m", "property": "relaxed structure and formation energy", "method": {"name": "r²SCAN", "program": "dft", "known_error": "On magnetic metals in our tests, it missed measured formation enthalpies by 0.08 eV per atom and volumes by 2% on average. Its competing phases and elements may have used any of our builds. Put on one zero, their energies agreed within 0.13 meV per atom in nine of ten, but about one magnetic run in fifty ended in another state."}, "notes": ["A learned potential took the relaxation's first steps, and DFT finished it. No distortion of lower symmetry was looked for, except any that an order of spins or orbitals brings, so the crystal may be unstable against one.", "The hull is built from a list of measured and predicted phases of these elements, in the same method. Most of those were relaxed by a learned potential and then loosely by DFT, which in a few left the potential's cell as it was.", "In our tests the cohesive energies of 22 transition metals missed by 0.4 eV per atom on average, and a compound carries its elements' errors in proportion.", "The states at the Fermi level are averaged over about 0.1 eV.", "A label such as Co1 counts that element's sites, in the structure's order.", "Our list of phases has no other structure of this formula, so none was compared.", "Without a U, r²SCAN can turn an insulating sulfide or selenide with moments into a metal, as r²SCAN did GaV₄S₈ in our tests, though most such metals had no gap in HSE06 either.", "r²SCAN can give a metal moments that are too large, or that the real one lacks, and can choose the wrong order."], "structure": {"cell": {"a": 5.769, "b": 3.595, "c": 14.479, "beta": 90.6}, "sites": [["Co", "1a", 0, 0, 0], ["Co", "1h", 0.5, 0.5, 0.5], ["Co", "2m", 0.0086, 0, 0.664], ["Co", "2n", 0.4968, 0.5, 0.1655], ["Ge", "2m", 0.361, 0, 0.2613], ["Se", "2m", 0.3743, 0, 0.9303], ["Se", "2m", 0.382, 0, 0.5976], ["Se", "2n", 0.1299, 0.5, 0.1003], ["Se", "2n", 0.1289, 0.5, 0.4275], ["Se", "2n", 0.1408, 0.5, 0.7614]], "relaxed_in": "r²SCAN", "before_relaxation": {"source": "a calculated one from the Alexandria database", "space_group": "P2/m", "cell": {"a": 5.79, "b": 3.605, "c": 14.557, "beta": 91.04}, "sites": [["Co", "1a", 0, 0, 0], ["Co", "1h", 0.5, 0.5, 0.5], ["Co", "2m", 0.0086, 0, 0.6637], ["Co", "2n", 0.4999, 0.5, 0.1639], ["Ge", "2m", 0.36, 0, 0.2604], ["Se", "2m", 0.3687, 0, 0.9292], ["Se", "2m", 0.38, 0, 0.5966], ["Se", "2n", 0.1316, 0.5, 0.0972], ["Se", "2n", 0.1318, 0.5, 0.4259], ["Se", "2n", 0.141, 0.5, 0.759]]}}, "values": {"formation_energy_eV_per_atom": -0.306, "energy_above_hull_meV_per_atom": 26, "cohesive_energy_eV_per_atom": 3.72, "band_gap_eV": 0.0, "states_at_fermi_level_per_eV_per_atom": 0.26, "unenhanced_sommerfeld_coefficient_mJ_per_K2_per_mol_of_atoms": 0.6, "density_g_per_cm3": 7.13, "volume_Å3_per_atom": 16.68, "magnetic_order": "ferromagnetic", "kind_of_order_is_decided_in_this_method": true, "net_moment_μB_per_formula_unit": 1.09, "dimensions_of_bonding": 3, "is_polar": false, "nearest_neighbours_Å": {"Co–Se": 2.31, "Co–Ge": 2.4}, "neighbours": {"Co1": "6 Se (2 at 2.39 and 4 at 2.42 Å) [CoSe₆ octahedron, angles 84 to 96°]", "Co2": "6 Se (2 at 2.37 and 4 at 2.39 Å) [CoSe₆ octahedron, angles 82 to 98°]", "Co3": "5 Se (3 at 2.37 and 2 at 2.40 Å) and 1 Ge at 2.40 Å", "Co4": "4 Se (1 at 2.31, 1 at 2.33 and 2 at 2.39 Å) and 2 Ge at 2.41 Å [CoSe₄, with angles of 89, 93, 97 and 177°]", "Ge": "3 Co (1 at 2.40 and 2 at 2.41 Å) and 1 Se at 2.51 Å [3 more Se at 3.18 to 3.22 Å]", "Se1, Se3, Se4 and Se5": "3 Co at 2.31 to 2.42 Å and 1 Se at 2.47 to 2.58 Å", "Se2": "3 Co (1 at 2.37 and 2 at 2.39 Å) and 1 Ge at 2.51 Å"}, "shortest_distances_of_other_pairs_Å": {"Co–Co": 3.6, "Ge–Ge": 3.6}, "lowest_mixture_of_other_formulas": [{"formula": "Co3Se4", "space_group": "Fd-3m", "share_of_atoms": 0.686, "formation_energy_eV_per_atom": -0.339, "structure_is_from": "the Materials Project"}, {"formula": "GeSe2", "space_group": "P2_1/c", "share_of_atoms": 0.157, "formation_energy_eV_per_atom": -0.317, "structure_is_from": "the Materials Project"}, {"formula": "Co2Ge3Se3", "space_group": "R-3", "share_of_atoms": 0.157, "formation_energy_eV_per_atom": -0.319, "structure_is_from": "the Materials Project"}], "energy_above_that_mixture_meV_per_atom": 26}, "notes_on_the_results": {"notes": ["Through their 6 Se, Co1 and Co2 each share edges with 2 Co, and corners with 8 Co (Co–Se–Co 120 to 123°). Through its 5 Se, Co3 shares edges with 2 Co, and corners with 6 Co (Co–Se–Co 120 to 123°). Through its 4 Se, Co4 shares corners with 8 Co (Co–Se–Co 97 to 123°). That count leaves out Ge.", "The formation energy is relative to ferromagnetic fcc Co (lower in r²SCAN than its usual form), diamond Ge and trigonal Se.", "The relaxed crystal is itself among the listed phases, one from Alexandria.", "Its electrons could fill whole bands, but these overlap the next by at least 1.04 eV."]}, "run_times": {"relaxation_and_ground_state": ["The learned potential PET-OMat, first guess at the structure, which DFT may not use (18 atoms): 8 s on 4 vCPUs (Intel Xeon).", "r²SCAN single point, 14 runs: from 25 s (18 atoms, 140 k-points, light settings) to 7.2 min (36 atoms, 64 k-points, spin-polarised, light settings) on 4 vCPUs, summing to 25 min.", "r²SCAN single point, 11 runs (spin-polarised): from 15 s (18 atoms, 140 k-points, light settings) to 82 s (36 atoms, 154 k-points) on 16 vCPUs (AMD EPYC), summing to 7.1 min.", "r²SCAN single point, 2 runs (18 atoms, 308 k-points, spin-polarised): 4 to 5 s each on one H100 GPU.", "r²SCAN relaxation, 4 runs (spin-polarised): from 34 s (18 atoms, 140 k-points, 7 steps) to 98 s (36 atoms, 72 k-points, 5 steps) on 16 vCPUs, summing to 3.8 min.", "r²SCAN single point (36 atoms, 80 k-points, spin-polarised, light settings): 25 s on one H100 GPU.", "r²SCAN single point, 2 runs (18 atoms, 140 k-points, spin-polarised, light settings): 3.5 to 9.1 min each on 4 vCPUs.", "r²SCAN single point (18 atoms, 128 k-points, spin-polarised, light settings): 12 min on 16 vCPUs (Intel Xeon Platinum 8175M).", "r²SCAN single point with band energies (18 atoms, 308 k-points, bands at 214 k-points, spin-polarised): 63 s on 16 vCPUs (AMD EPYC).", "Together these used 8.9 vCPU-hours and 34 s of an H100."]}}